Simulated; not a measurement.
{"formula": "BaLa5Sn3", "space_group": "P6_3/mcm", "property": "Bader charges", "method": {"name": "r²SCAN, with Bader's analysis of the density", "program": "our DFT code", "known_error": "In our tests on over 100 crystals, our DFT code's and VASP's mean charges of an element differed by 0.01 e in the median, and by about 0.3 e at most, in perchlorates, where our DFT code's match a calculation with all the electrons."}, "notes": ["Sites are numbered by element in the order of the structure's list, and are given only where an element's atoms differ by 0.05 e or more.", "A Bader charge is not an oxidation state: in a salt it's usually smaller, and in an alloy it also counts how the atoms share the space.", "Our own script averages the atoms' charges, and gives any maximum of the density on a bond between two like atoms of a non-metal or metalloid to those atoms.", "Electrons between the atoms, as in an electride, count as an atom's unless the density has a maximum there.", "The values leave out spin–orbit coupling.", "The remaining notes are on the crystal's structure and ground state.", "r²SCAN can give a metal moments that are too large, or that the real one lacks, and can choose the wrong order."], "values": {"mean_charges_e": {"Ba": 0.87, "La": 0.97, "Sn": -1.9}, "charges_of_unlike_sites_e": {"La1": 0.79, "La2": 1.09}, "mean_basin_volumes_Å3": {"Ba": 29.4, "La": 28.2, "Sn": 43.7}}, "structure": {"cell": {"a": 9.949, "c": 7.034}, "sites": [["Ba", "2b", 0, 0, 0], ["La", "4d", "1/3", "2/3", 0], ["La", "6g", 0.3378, 0, 0.25], ["Sn", "6g", 0.6631, 0, 0.25]], "relaxed_in": "r²SCAN", "starting_structure": "a calculated one from the Alexandria database"}, "ground_state": {"method": "r²SCAN", "program": "our DFT code", "energy_above_hull_meV_per_atom": 40, "magnetic_order": "ferromagnetic"}, "run_times": {"this_property": ["Our DFT code, r²SCAN single point with Bader charges (18 atoms, 175 k-points, spin-polarised): 2.5 min on 16 vCPUs (Intel Xeon)."]}}